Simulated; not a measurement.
{"formula": "CsAuAl2Br8", "space_group": "R-3", "property": "Mössbauer parameters", "of": {"nucleus": "197Au"}, "method": {"name": "r²SCAN+rVV10", "program": "dft", "known_error": "Those of linear gold(I) were 11 to 38% too small, and those of square-planar gold(III) up to 1.9 mm/s off, most of all where the measured one is near zero."}, "notes": ["Spin–orbit coupling is left out, which can move the gradients at and beside Au. In our tests it moved some heavy elements' by next to nothing, and Bi's in Bi₂Se₃ by over half.", "The line was fitted to shifts from −1.47 to +2.45 mm/s, so one outside that range may be further off.", "The remaining notes are on the crystal's structure and ground state.", "In our tests on compounds of Rh, Ir, Pd, Pt or Au with oxygen or a halogen, the gap in r²SCAN+rVV10 was typically 30 to 50% narrower than HSE06's, which may itself be too wide.", "With spin–orbit coupling a gap in r²SCAN+rVV10 is usually too narrow, so it needn't be nearer the real one than the gap without."], "structure": {"cell": {"a": 6.714, "c": 28.776}, "sites": [["Cs", "3a", 0, 0, 0], ["Au", "3b", 0, 0, 0.5], ["Al", "6c", 0, 0, 0.2495], ["Br", "6c", 0, 0, 0.3297], ["Br", "18f", 0.0144, 0.335, 0.7756]], "relaxed_in": "r²SCAN+rVV10", "starting_structure": "a calculated one from the Alexandria database"}, "values": {"sites": {"Au": {"isomer_shift_mm_per_s": null, "quadrupole_splitting_mm_per_s": -0.18, "Vzz_1e21_V_per_m2": -1.66, "asymmetry": 0, "Vzz_axis": "along c"}}}, "ground_state": {"method": "r²SCAN+rVV10", "program": "dft", "energy_above_hull_meV_per_atom": 54, "magnetic_order": "none"}, "notes_on_the_results": {"notes": ["The parameters are for atoms at rest. Velocities are for the γ ray of 77.3 keV. The splitting has the sign of eQVzz, for the ground level's tabulated quadrupole moment Q of +547 mb (Stone, IAEA, INDC(NDS)-0833, 2021).", "At Au the isomer shift comes out as −7.19 mm/s.", "By Löwdin's projections in the DFT code, Au's d orbitals hold 9.93 electrons, and dxy + dx²−y² − (dxz + dyz)/2 − dz² is 0.00, with z along the axis of Vzz. These counts move charge from anions to cations, so they compare only between sites with like neighbours, and to about 0.03 electron. A positive imbalance makes Vzz more positive, but uneven p orbitals, which aren't counted, often outweigh it.", "The isomer shift is against a source in Pt, from the density at the nucleus by a straight line that is fitted to the measured shifts of 12 sites. It misses those by nearly a fifth of their range, so the shift isn't given as a value."]}, "run_times": {"this_property": ["r²SCAN+rVV10 single point with electric field gradients (12 atoms, 108 k-points): 13 s on 4 vCPUs (Intel Xeon).", "r²SCAN+rVV10 single point (12 atoms, 108 k-points): 15 s on 4 vCPUs (AMD EPYC).", "Together these used 1.9 vCPU-minutes."]}}